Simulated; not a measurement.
{"formula": "Cs3Rb2KF6", "space_group": "C2/m", "property": "effective masses", "method": {"name": "r²SCAN without spin–orbit coupling or phonons, as the bare bands' conductivity masses, averaged over each edge's carriers at 300 K", "program": "The DFT code and BoltzTraP2 26.3.1", "known_error": "We have no test on bands as narrow as its holes', whose masses depend strongly on the functional, and whose real carriers often hop as small polarons, while in our tests the electrons' masses of 12 semiconductors were 8% off HSE06's."}, "notes": ["A carrier's mass is the harmonic mean over directions.", "The distance to the next band is the least at one k-point, among the states within 0.1 eV of the edge.", "Coordinates of k are in the reciprocal axes of the conventional cell.", "The remaining notes are on the crystal's structure and ground state.", "The gap of a halide in r²SCAN is typically 25 to 35% too narrow, by our tests."], "values": {"electron_mass_mₑ": 0.46, "electron_masses_by_direction_mₑ": {"at 2° from the normal to the ab plane": 0.48, "across that direction": 0.44}, "electron_density_of_states_mass_mₑ": 0.45, "effective_density_of_conduction_states_at_300_K_per_cm3": 7.6e+18, "conduction_bottom_at": "Γ", "distance_to_the_next_conduction_band_eV": 1.22, "hole_mass_mₑ": 5.2, "hole_masses_by_direction_mₑ": {"along [10−1]": 3.1, "along b": 7.2, "along [101]": 8.2}, "hole_density_of_states_mass_mₑ": 15, "effective_density_of_valence_states_at_300_K_per_cm3": 1.4e+21, "valence_top_at": "zone-boundary point k = (0, 1, 0)", "distance_to_the_next_valence_band_eV": 0.0}, "structure": {"cell": {"a": 7.062, "b": 12.229, "c": 7.083, "beta": 109.41}, "sites": [["Cs", "2a", 0, 0, 0], ["Cs", "4g", 0, 0.3324, 0], ["Rb", "4h", 0, 0.1665, 0.5], ["K", "2d", 0, 0.5, 0.5], ["F", "4i", 0.2533, 0, 0.7294], ["F", "8j", 0.2374, 0.3385, 0.7277]], "relaxed_in": "r²SCAN", "starting_structure": "a calculated one from the Alexandria database"}, "ground_state": {"method": "r²SCAN", "program": "dft", "energy_above_hull_meV_per_atom": 13, "magnetic_order": "none"}, "notes_on_the_results": {"notes": ["The interpolation failed our checks on a uniform k-mesh of 192 points, so these masses are from one of 525, with any finer points near the band edges."]}, "run_times": {"this_property": ["r²SCAN single point with band energies, 11 runs (12 atoms, 32 k-points): from 5 s (bands at 63 k-points) to 29 s (bands at 783 k-points) on 16 vCPUs (Intel Xeon), summing to 2.9 min.", "r²SCAN single point with band energies (12 atoms, 32 k-points, bands at 1 k-point): 18 s on 4 vCPUs (Intel Xeon).", "BoltzTraP2, band interpolation and Boltzmann transport (12 atoms, 15 bands, 584 irreducible k-points): 11 s on 4 vCPUs (Intel Xeon).", "BoltzTraP2, band interpolation and Boltzmann transport (12 atoms, 15 bands, 1,753 irreducible k-points): 2.5 min on 32 vCPUs (Intel Xeon).", "Together these used 2.1 vCPU-hours."]}}